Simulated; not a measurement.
{"formula": "HfMn2", "space_group": "Ama2", "property": "relaxed structure and ground state", "method": {"name": "SCAN", "program": "VASP 6.6.1", "in_general": "The crystal is relaxed with density functional theory in VASP, a plane-wave PAW code, using SCAN, a meta-GGA functional, with spin. DFT starts from a learned potential's guess (PET-MAD or PET-OMat) where that lies near the starting structure, and from the starting structure too where the guess goes far. A few collinear magnetic orders are tried wherever a moment survives, and the relaxation keeps the starting symmetry unless such an order lowers it. All this is at 0 K, for perfectly ordered crystals, without zero-point energy, spin–orbit coupling, a Hubbard U or long-range dispersion forces. VASP gives the energies, forces and stresses, and our own optimiser moves the atoms and the cell, with the stress corrected for the finite cutoff."}, "caution": "Some of these results are doubtful; see the notes after them.", "structure": {"cell": {"a": 8.221, "b": 8.814, "c": 5.04}, "sites": [["Hf", "8c", 0.065, 0.1671, 0], ["Mn", "4a", 0, 0, 0.4996], ["Mn", "4b", 0.25, 0.1615, 0.4817], ["Mn", "4b", 0.25, 0.4059, 0.7166], ["Mn", "4b", 0.25, 0.4112, 0.2336]], "relaxed_in": "SCAN", "starting_structure": "a measured one from the Crystallography Open Database", "before_relaxation": {"space_group": "P6_3/mmc", "cell": {"a": 4.995, "c": 8.213}, "sites": [["Hf", "4f", "1/3", "2/3", 0.063], ["Mn", "2a", 0, 0, 0], ["Mn", "6h", 0.833, 0.666, 0.25]]}}, "values": {"volume_Å3_per_atom": 15.22, "density_g_per_cm3": 10.49, "formation_energy_eV_per_atom": -0.15, "band_gap_eV": 0.0, "magnetic_order": "ferrimagnetic", "net_spin_moment_μB_per_formula_unit": 0.19, "largest_atomic_spin_moment_μB": 2.88}, "measured": ["Measured at an unlisted temperature, in space group P6_3/mmc: a = 4.995 Å and c = 8.213 Å (Wernick and Haszko, Journal of Physics and Chemistry of Solids 18, 207, 1961; COD 1523075). The relaxed volume is 2.9% larger. The relaxed crystal is less symmetric than the measured one: its cell's shape differs by strains of up to 0.9%, and its atoms are displaced by up to 0.14 Å."], "notes_on_the_results": {"notes": ["Relaxed HfMn₂: space group Ama2, 12 atoms in the primitive cell, 15.22 Å³ per atom, 10.49 g/cm³", "The crystal began in space group P6_3/mmc with 12 atoms in the primitive cell, and lost some of that symmetry.", "Neighbours: Hf has 12 Mn at 2.87 to 3.03 Å and 4 Hf (1 at 3.04, 2 at 3.10 and 1 at 3.13 Å). Mn1 has 6 Mn (4 at 2.50 and 2 at 2.64 Å) and 6 Hf (4 at 2.97 and 2 at 2.98 Å) [icosahedron]. Mn2 has 6 Mn at 2.46 to 2.62 Å and 6 Hf (2 at 2.87, 2 at 3.00 and 2 at 3.02 Å) [icosahedron]. Mn3 has 6 Mn at 2.43 to 2.64 Å and 6 Hf (2 at 2.88, 2 at 2.96 and 2 at 2.97 Å) [icosahedron]. Mn4 has 6 Mn at 2.43 to 2.61 Å and 6 Hf (2 at 2.89, 2 at 3.00 and 2 at 3.03 Å) [icosahedron].", "Formation energy: −0.150 eV per atom, from hcp Hf (space group P6_3/mmc) and antiferromagnetic δ-Mn (space group Im-3m, not its usual form).", "Magnetism: ferrimagnetic, with a net moment of 0.19 μB per formula unit (μ₀M = 0.048 T). Spins are opposed in all of the Mn3–Mn4 pairs at 2.43 Å and in all of the Mn2–Mn3 pairs at 2.46 Å. The moments within atomic spheres, whose radii are about 0.4 of each atom's shortest bond and so grow with it, are Mn1 2.88, Mn3 2.86, Mn4 −2.64, Mn2 −2.75 μB.", "This is the lowest state found from 39 collinear starts (two more did not converge). On one structure close to the final one, rougher runs with fewer k-points give the states these energies in meV per Mn, by the share of Mn–Mn pairs that are opposed: this order (2/3 at 2.47 Å, 2/3 at 2.54 Å, 2/3 at 4.36 Å and half at 4.38 Å), −23; 2/3 at 2.47 Å, 2/3 at 2.54 Å, 2/3 at 4.36 Å and 2/3 at 4.38 Å, −23; none at 2.47 Å, all at 2.54 Å, all at 4.36 Å and none at 4.38 Å, 0; 2/3 at 2.47 Å, half at 2.54 Å, half at 4.36 Å and half at 4.38 Å, +7.1. With each relaxed and with the full k-points, this state lies 29 meV per Mn below the state that parallel spins led to. Some spins of a parallel start turned over by themselves, so there is no relaxed parallel state to compare with. The list leaves out further states, from +26 up.", "By our own fit to the orders' energies, the couplings compete. So a non-collinear order, which this search leaves out, is likely to be lower.", "Band gap (SCAN): none, so it is a metal. The density of states at the Fermi level, averaged over about 0.1 eV, is 0.80 per eV per atom. Its spin polarisation is 32%, in favour of the majority spin."]}, "run_times": {"this_calculation": ["VASP, SCAN single point, 13 runs (12 atoms, light settings): from 14 min (144 k-points) to 5.7 h (144 k-points, spin-polarised) on 4 vCPUs, summing to 15 h.", "VASP, SCAN single point, 35 runs (spin-polarised): from 6.3 min (12 atoms, 144 k-points, light settings) to 3.4 h (24 atoms, 72 k-points, light settings) on 16 vCPUs, summing to 18 h.", "The learned potential PET-OMat, finite-difference Hessian to precondition DFT's relaxation, 9 runs: from 7 s (12 atoms) to 11 s (24 atoms) on 4 vCPUs, summing to 88 s.", "VASP, SCAN relaxation, 5 runs (12 atoms, spin-polarised): from 72 min (320 k-points, 5 steps) to 3.8 h (144 k-points, 10 steps) on 16 vCPUs, summing to 11 h.", "VASP, SCAN relaxation, 4 runs (spin-polarised): from 38 min (12 atoms, 256 k-points, 4 steps) to 2.1 h (24 atoms, 60 k-points, 8 steps) on 32 vCPUs, summing to 5.0 h.", "VASP, SCAN single point, with its SCF unconverged, 3 runs (spin-polarised, light settings): from 2.7 h (12 atoms, 144 k-points) to 5.6 h (24 atoms, 72 k-points) on 16 vCPUs, summing to 12 h.", "VASP, check of an input that wasn't run, unfinished, 2 runs: 2 to 3 s each on 16 vCPUs.", "VASP, SCAN single point, unfinished (24 atoms, 96 k-points, spin-polarised, light settings): 6.0 h on 16 vCPUs (Intel Xeon).", "VASP, SCAN single point with band energies (12 atoms, 256 k-points, bands at 134 k-points, spin-polarised): 52 min on 16 vCPUs (AMD EPYC).", "Together these used 977 vCPU-hours."]}}